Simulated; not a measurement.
{"formula": "RbLuMgTe3", "space_group": "P2_1/m", "property": "relaxed structure and formation energy", "method": {"name": "r²SCAN+rVV10", "program": "dft"}, "notes": ["A learned potential took the relaxation's first steps, and DFT finished it. No distortion of lower symmetry was looked for, except any that an order of spins or orbitals brings, so the crystal may be unstable against one.", "The values with spin–orbit coupling rest on a further run, with no atom moved. All the others leave it out.", "The hull is built from a list of measured and predicted phases of these elements, in the same method. Most of those were relaxed by a learned potential and then loosely by DFT, which in a few left the potential's cell as it was.", "A label such as Te1 counts that element's sites, in the structure's order.", "The formation energy is relative to bcc Rb, hcp Lu (ferromagnetic in r²SCAN+rVV10, unlike the real metal; the moments lower that metal by about 25 meV per Lu atom), hcp Mg and trigonal Te.", "Our list of phases has no other structure of this formula, so none was compared.", "The gap in r²SCAN+rVV10 is typically 20 to 30% too narrow, by our tests.", "With spin–orbit coupling a gap in r²SCAN+rVV10 is usually too narrow, so it needn't be nearer the real one than the gap without."], "structure": {"cell": {"a": 9.627, "b": 4.442, "c": 10.608, "beta": 108.8}, "sites": [["Rb", "2e", 0.2149, 0.25, 0.2446], ["Lu", "2e", 0.6694, 0.25, 0.132], ["Mg", "2e", 0.0841, 0.25, 0.6119], ["Te", "2e", 0.1144, 0.25, 0.8752], ["Te", "2e", 0.5312, 0.25, 0.8385], ["Te", "2e", 0.7807, 0.25, 0.4561]], "relaxed_in": "r²SCAN+rVV10", "before_relaxation": {"source": "a calculated one from the Open Quantum Materials Database", "space_group": "P2_1/m", "cell": {"a": 9.85, "b": 4.48, "c": 10.876, "beta": 110.05}, "sites": [["Rb", "2e", 0.2183, 0.25, 0.2442], ["Lu", "2e", 0.6698, 0.25, 0.1318], ["Mg", "2e", 0.0835, 0.25, 0.6116], ["Te", "2e", 0.1163, 0.25, 0.8722], ["Te", "2e", 0.528, 0.25, 0.841], ["Te", "2e", 0.7824, 0.25, 0.4531]]}}, "values": {"formation_energy_eV_per_atom": -1.365, "energy_above_hull_meV_per_atom": 23, "cohesive_energy_eV_per_atom": 3.82, "band_gap_eV": 1.96, "gap_is_direct": true, "least_direct_gap_eV": 1.96, "density_g_per_cm3": 5.16, "volume_Å3_per_atom": 35.79, "magnetic_order": "none", "formation_energy_with_spin_orbit_eV_per_atom": -1.355, "band_gap_with_spin_orbit_eV": 1.73, "least_direct_gap_with_spin_orbit_eV": 1.73, "dimensions_of_bonding": 3, "is_polar": false, "nearest_neighbours_Å": {"Mg–Te": 2.71, "Lu–Te": 2.97, "Rb–Te": 3.62}, "neighbours": {"Rb": "7 Te at 3.62 to 3.86 Å", "Lu": "6 Te at 2.97 to 3.25 Å [LuTe₆ octahedron, angles 84 to 94°]", "Mg": "4 Te (1 at 2.71, 2 at 2.78 and 1 at 2.86 Å) [MgTe₄ tetrahedron]", "Te1": "1 Mg at 2.71 Å, 2 Lu at 3.06 Å and 3 Rb (1 at 3.72 and 2 at 3.74 Å)", "Te2": "3 Lu (1 at 2.97 and 2 at 3.02 Å) and 2 Rb at 3.62 Å", "Te3": "3 Mg (2 at 2.78 and 1 at 2.86 Å), 1 Lu at 3.25 Å and 2 Rb at 3.86 Å"}, "shortest_distances_of_other_pairs_Å": {"Mg–Mg": 3.27, "Lu–Mg": 3.71}, "lowest_mixture_of_other_formulas": [{"formula": "RbLuTe2", "space_group": "R-3m", "share_of_atoms": 0.667, "formation_energy_eV_per_atom": -1.566, "structure_is_by_analogy": true}, {"formula": "MgTe", "space_group": "P6_3mc", "share_of_atoms": 0.333, "formation_energy_eV_per_atom": -1.029, "structure_is_from": "the Materials Project"}], "energy_above_that_mixture_meV_per_atom": 23}, "notes_on_the_results": {"notes": ["Through its 6 Te, Lu shares edges with 4 Lu and 2 Mg, and a corner with 1 Mg. Through its 4 Te, Mg shares edges with 2 Lu and 2 Mg, and corners with 1 Lu and 2 Mg (Mg–Te–Mg 106°). That count leaves out Rb.", "No moments survive from a start with parallel spins.", "The band gap is direct, at Γ."], "on_the_method": {"known_error": "On compounds with a large volume per atom in our tests, it missed measured formation enthalpies by 0.06 eV per atom and volumes by 1.7% on average. Its competing phases and elements may have used any of our builds. Put on one zero, their energies agreed within 0.13 meV per atom in nine of ten, but about one magnetic run in fifty ended in another state."}}, "run_times": {"relaxation_and_ground_state": ["The learned potential PET-MAD, first guess at the structure, which DFT may not use (12 atoms): 11 s on 4 vCPUs (Intel Xeon).", "r²SCAN+rVV10 single point, 2 runs (12 atoms): 15 s (16 k-points) and 32 s (30 k-points, spin-polarised) on 4 vCPUs (Intel Xeon).", "r²SCAN+rVV10 relaxation, 2 runs (12 atoms): 13 s (100 k-points, 4 steps) and 17 s (30 k-points, 8 steps) on 16 vCPUs (Intel Xeon).", "r²SCAN+rVV10 single point with band energies (12 atoms, 30 k-points, bands at 64 k-points): 19 s on 16 vCPUs (Intel Xeon).", "r²SCAN+rVV10 single point with band energies (12 atoms, 30 k-points, bands at 5 k-points): 20 s on 4 vCPUs (Intel Xeon).", "r²SCAN+rVV10+SOC single point with band energies, 2 runs (12 atoms, 16 k-points): 20 s (with a search for the band edges over many further k-points) and 23 s (bands at 11 k-points) on 16 vCPUs (Intel Xeon).", "Together these used 30 vCPU-minutes."]}}